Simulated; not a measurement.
{"formula": "SrPt2O4", "space_group": "I4_1/a", "property": "electric field gradients and quadrupole couplings", "method": {"name": "r²SCAN", "program": "dft", "known_error": "In our tests on 74 crystals, 83 quadrupole couplings of various elements lay typically 10% from the measured ones, and within 25% four times in five, though small ones can be far off."}, "notes": ["The gradients are for atoms at rest. Vzz is the tensor's principal value of largest size. A coupling is the size of eQVzz/h, for the isotope's tabulated quadrupole moment Q (Stone, IAEA, INDC(NDS)-0833, 2021).", "Spin–orbit coupling is left out, which can move the gradients at and beside Pt. In our tests it moved some heavy elements' by next to nothing, and Bi's in Bi₂Se₃ by over half."], "caution": "Some of these results are doubtful; see the notes after them.", "structure": {"origin_choice": 2, "cell": {"a": 5.99, "c": 10.421}, "sites": [["Sr", "4a", 0, 0.25, 0.125], ["Pt", "8d", 0, 0, 0.5], ["O", "16f", 0.1546, 0.0298, 0.3331]], "relaxed_in": "r²SCAN", "starting_structure": "a calculated one from the Alexandria database"}, "values": {"sites": {"Sr": {"Vzz_1e21_V_per_m2": 4.26, "asymmetry": 0.0, "isotope": "87Sr", "quadrupole_coupling_size_MHz": 31.4, "highest_NQR_line_MHz": 5.24}, "Pt": {"Vzz_1e21_V_per_m2": null}, "O": {"Vzz_1e21_V_per_m2": 8.55, "asymmetry": 0.61, "Vzz_axis": "at 31° to its shortest bond (to Pt)", "isotope": "17O", "quadrupole_coupling_size_MHz": 5.29, "highest_NQR_line_MHz": 1.49}}}, "ground_state": {"method": "r²SCAN", "program": "dft", "energy_above_hull_meV_per_atom": 36, "magnetic_order": "none"}, "notes_on_the_results": {"notes": ["In 10²¹ V/m², Vzz comes out as −19.7 (asymmetry 0.96) at Pt. That isn't given as a value, since it's what is left of large parts that cancel, on which our codes have disagreed.", "By Löwdin's projections, O's p orbital along the axis of Vzz holds 1.51 electrons, and the two across it 1.70 each on average. These counts move charge from anions to cations, so they compare only between sites with like neighbours, and to about 0.03 electron. In our tests an imbalance of under 0.2 electron followed the gradient poorly.", "At Sr, a coarser mesh of k-points may change the gradient by up to a quarter, or by 0.04 × 10²¹ V/m² where it is small.", "Where the asymmetry is near 1, Vzz's sign and axis say little.", "The remaining notes are on the crystal's structure and ground state.", "The crystal lies 36 meV per atom above another structure of this formula, one built by analogy with a form of PbPt₂O₄, in space group P-1."]}, "run_times": {"this_property": ["r²SCAN single point with electric field gradients, 2 runs (14 atoms): 7 s (576 k-points) and 12 s (972 k-points) on 16 vCPUs (AMD EPYC).", "r²SCAN single point (14 atoms, 576 k-points): 13 s on 16 vCPUs (AMD EPYC).", "Together these used 8.5 vCPU-minutes."]}}